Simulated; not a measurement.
{"material": "amorphous Si₄₂S₅₈", "family": "infrared chalcogenide glasses", "design": {"base": "S", "second": "Si", "second_percent": 42, "third": null, "third_percent": 0, "fourth": null, "fourth_percent": 0}, "nominal_atomic_percent": {"S": 58.0, "Si": 42.0}, "method": "One cell of this glass, which learned potentials quenched from the melt and DFT then relaxed. One cell's values scatter about the glass's. The melts were cooled under a load, which was chosen to bring six trial glasses near their measured densities. So fast a quench leaves more disorder than a real glass has, and the composition may really crystallise or unmix. VASP then calculated the cells in r²SCAN+rVV10 at one k-point, without spin. A cell counts as relaxed if no force is over 0.15 eV/Å. A learned potential proposes how the ions follow a strain or a field, and directions in which it slides are pinned. That can leave one cell's modulus a fifth too high. The moduli are Voigt's averages, an upper bound. Neighbours are counted within 0.4 Å of the sum of their covalent radii but not across four-membered rings, and their means are over the atoms. The mean bond length averages each kind of bond's median. The formation energy is from the elements' crystals and molecules, whose runs had their own cutoff and k-meshes, with no correction. The electrons' responses are plain r²SCAN's. The spectrum is of independent electrons on a finer mesh, with the empty bands raised by HSE06's shift. Tauc's line is fitted where α is 100,000 to 400,000 per cm. The index is at 1550 nm, from that spectrum alone. The index leaves out the defects' absorption, below the Tauc gap or under 0.25 eV in r²SCAN. A nearly gapless cell's index can be a fifth from the others'.", "check_against_measurements": {"summary": "Against measurements on chalcogenide films and glasses, this method's mean error, and its root-mean-square error in a change, were: density 3% low and 4% (32 cases, and 1 with no value); Young's modulus 14% low and 20% (32 cases); index 7% high and 11% (18 cases); dielectric constant κ 4% high and 24% (8 cases, and 2 with no value); Tauc gap 22% low and 29% (27 cases). Over amorphous materials of all sorts, they were 1% high and 2% for 50 bond lengths, and 1% high and 13% for 53 coordination numbers. Between like materials the Tauc gap did no better than predicting no change. There were too few cases to judge dielectric constant κ. No formation energy or thermal conductivity was compared.", "properties": {"density": {"bar": "met", "least_change_taken_as_resolved": "10%"}, "Young's modulus": {"bar": "missed, with an error in a change of 20%, against a bar of 13% and 44% for predicting no change", "least_change_taken_as_resolved": "22%"}, "refractive index": {"bar": "missed, with an error in a change of 11%, against a bar of 3.5% and 22% for predicting no change", "least_change_taken_as_resolved": "13%"}, "mean bond length": {"bar": "missed, with an error in a change of 2.7% among films, against a bar of 2% and 22% for predicting no change", "least_change_taken_as_resolved": "4%"}, "mean coordination number": {"bar": "missed, with an error in a change of 13% (15% among films), against a bar of 10% and 69% for predicting no change", "least_change_taken_as_resolved": "17%"}}, "failed": {"Tauc gap, between like materials": "an error in a change of 29%, against a bar of 9% and 24% for predicting no change"}}, "atoms_in_the_cell": {"S": 58, "Si": 42}, "density_g_per_cm3": 1.765, "youngs_modulus_gpa": 21.694, "mean_coordination": 2.84, "mean_bond_length_angstrom": 2.181, "formation_energy_ev_per_atom": -0.491, "bulk_modulus_gpa": 11.789, "shear_modulus_gpa": 9.09, "failures": [], "structure_from_the_learned_potential": {"cubic_cell_side_angstrom": 14.131, "positions_angstrom": {"S": [[11.07, 12.359, 6.742], [1.428, 13.732, 3.948], [3.49, 2.821, 0.395], [0.95, 7.444, 2.149], [13.649, 4.327, 11.024], [12.791, 9.192, 6.299], [4.435, 0.525, 6.101], [5.154, 0.347, 2.392], [10.557, 10.587, 3.798], [10.863, 12.043, 0.567], [11.752, 13.807, 3.621], [1.648, 2.905, 4.929], [9.523, 3.629, 12.631], [8.981, 5.924, 9.961], [2.876, 4.095, 11.472], [8.501, 4.491, 1.77], [0.602, 12.019, 9.506], [12.025, 8.602, 0.984], [4.017, 12.966, 9.188], [3.121, 11.254, 2.263], [10.145, 6.983, 3.478], [6.263, 11.425, 2.862], [7.295, 6.274, 13.359], [3.916, 7.238, 12.65], [2.562, 11.396, 6.398], [1.545, 0.88, 11.154], [13.184, 5.708, 13.739], [0.873, 9.02, 8.98], [8.511, 13.458, 4.631], [6.017, 11.505, 6.399], [11.061, 3.488, 7.725], [1.44, 13.481, 0.305], [9.807, 1.222, 1.059], [13.408, 5.193, 5.805], [11.063, 3.223, 4.015], [8.086, 9.052, 1.294], [13.062, 1.55, 6.17], [13.831, 11.191, 2.335], [12.481, 0.487, 9.434], [7.352, 3.324, 8.09], [0.638, 8.673, 13.035], [3.583, 7.104, 9.033], [9.224, 9.227, 6.763], [12.498, 0.482, 12.932], [3.727, 5.761, 2.785], [6.438, 8.337, 10.632], [4.686, 3.953, 5.696], [9.532, 8.357, 12.299], [6.548, 6.991, 3.575], [6.742, 2.439, 13.687], [11.523, 10.001, 9.173], [5.782, 4.958, 10.647], [4.077, 2.41, 9.004], [1.494, 0.373, 7.64], [6.601, 6.398, 7.359], [8.1, 4.14, 4.927], [12.328, 6.69, 8.806], [9.171, 0.031, 12.238]], "Si": [[10.433, 12.512, 4.681], [4.75, 3.994, 3.495], [13.799, 7.582, 0.455], [1.401, 12.478, 2.184], [1.637, 7.245, 9.917], [6.958, 4.897, 3.276], [4.824, 6.889, 10.752], [4.505, 12.576, 3.241], [1.526, 3.736, 0.609], [12.763, 3.716, 2.741], [12.725, 2.198, 8.153], [8.039, 7.163, 11.388], [12.123, 3.455, 5.825], [8.779, 1.762, 13.409], [8.346, 8.1, 3.241], [10.814, 6.845, 1.448], [11.084, 10.25, 7.079], [7.327, 11.666, 4.693], [0.034, 2.213, 1.659], [1.678, 1.614, 3.214], [3.691, 0.607, 8.054], [3.811, 2.05, 2.394], [13.622, 0.227, 0.619], [2.232, 2.666, 10.118], [10.662, 13.954, 13.799], [12.434, 12.758, 1.884], [7.908, 4.225, 13.881], [0.331, 3.493, 9.042], [0.008, 5.721, 9.305], [11.703, 4.757, 0.948], [7.169, 5.22, 9.032], [12.991, 8.674, 8.359], [1.795, 7.056, 12.233], [6.625, 4.46, 6.399], [8.771, 9.847, 4.746], [2.21, 12.425, 8.179], [1.108, 4.809, 12.661], [9.011, 7.576, 0.112], [0.379, 4.441, 4.103], [4.324, 12.524, 5.614], [0.414, 0.018, 9.589], [1.651, 5.411, 2.387]]}}, "structure_relaxed_by_dft": {"cubic_cell_side_angstrom": 14.193, "positions_angstrom": {"S": [[11.25, 12.45, 6.651], [1.526, 13.799, 3.955], [3.617, 2.98, 0.593], [0.759, 7.408, 2.334], [13.104, 4.146, 10.635], [12.989, 9.326, 6.331], [4.44, 0.57, 6.067], [5.218, 0.453, 2.5], [10.646, 10.665, 3.709], [11.08, 12.181, 0.438], [11.877, 13.903, 3.533], [1.67, 2.953, 5.051], [9.539, 3.694, 12.773], [8.998, 5.926, 10.109], [2.985, 3.869, 11.665], [8.446, 4.52, 1.823], [0.658, 12.024, 9.399], [12.072, 8.602, 0.967], [4.035, 13.087, 9.114], [3.225, 11.422, 2.189], [10.194, 7.018, 3.498], [6.335, 11.558, 2.853], [7.295, 6.303, 13.464], [3.883, 7.107, 12.693], [2.676, 11.452, 6.327], [1.524, 0.801, 11.082], [13.172, 5.64, 13.837], [0.809, 8.956, 9.256], [8.664, 13.546, 4.574], [6.144, 11.678, 6.376], [11.105, 3.397, 7.678], [1.52, 13.674, 0.294], [9.787, 1.193, 1.075], [13.358, 5.185, 5.85], [11.078, 3.223, 3.944], [8.165, 9.087, 1.337], [13.088, 1.519, 6.026], [13.977, 11.316, 2.234], [12.571, 0.451, 9.323], [7.446, 3.343, 8.158], [0.711, 8.458, 13.165], [3.42, 6.868, 9.133], [9.386, 9.337, 6.715], [12.606, 0.732, 13.049], [3.699, 5.913, 3.113], [6.346, 8.243, 10.674], [4.75, 3.966, 5.854], [9.459, 8.415, 12.379], [6.605, 7.081, 3.668], [6.758, 2.444, 13.745], [11.598, 10.102, 9.152], [5.793, 4.869, 10.703], [3.948, 2.483, 8.952], [1.486, 0.34, 7.541], [6.654, 6.417, 7.479], [8.146, 4.212, 4.984], [12.268, 6.78, 8.655], [9.328, 0.143, 12.243]], "Si": [[10.583, 12.587, 4.606], [4.745, 4.11, 3.677], [13.83, 7.461, 0.515], [1.481, 12.625, 2.146], [1.482, 7.067, 10.075], [6.968, 4.97, 3.361], [4.75, 6.745, 10.809], [4.57, 12.719, 3.246], [1.648, 3.92, 0.793], [12.818, 3.783, 2.759], [12.829, 2.162, 8.017], [7.988, 7.164, 11.483], [12.112, 3.421, 5.763], [8.811, 1.797, 13.479], [8.412, 8.145, 3.271], [10.883, 6.845, 1.468], [11.256, 10.357, 7.055], [7.44, 11.785, 4.663], [0.134, 2.338, 1.747], [1.715, 1.672, 3.332], [3.65, 0.674, 8.014], [3.861, 2.168, 2.553], [13.782, 0.401, 0.623], [2.149, 2.685, 10.191], [10.772, 14.135, 13.836], [12.596, 12.895, 1.794], [7.892, 4.236, 13.975], [0.258, 3.495, 9.017], [13.916, 5.664, 9.382], [11.675, 4.725, 0.963], [7.209, 5.216, 9.138], [13.065, 8.729, 8.391], [1.745, 6.711, 12.395], [6.702, 4.496, 6.504], [8.892, 9.941, 4.718], [2.257, 12.5, 8.094], [1.028, 4.464, 12.786], [9.041, 7.58, 0.133], [0.329, 4.452, 4.217], [4.395, 12.638, 5.613], [0.426, 14.161, 9.492], [1.662, 5.466, 2.606]]}}, "run_times": ["melt and quench on a learned NEP in LAMMPS, and an anneal on PET-MAD-S 1.6, 6 runs (100 atoms): 1,188 to 1,248 s each on 4 vCPUs (AMD EPYC).", "r²SCAN+rVV10 relaxation in VASP, 6 runs (100 atoms): 406 to 1,847 s each on 16 vCPUs (AMD EPYC, Intel Xeon).", "r²SCAN response to a field in VASP, 4 runs (100 atoms): 776 to 1,971 s each on 16 vCPUs (AMD EPYC, Intel Xeon).", "r²SCAN+rVV10 force constants in VASP, 4 runs (100 atoms): 605 to 999 s each on 16 vCPUs (AMD EPYC).", "r²SCAN+rVV10 elastic constants in VASP, 5 runs (100 atoms): 831 to 1,583 s each on 16 vCPUs (AMD EPYC, Intel Xeon).", "HSE06 levels in VASP, 4 runs (100 atoms): 114 to 150 s each on 16 vCPUs (AMD EPYC, Intel Xeon).", "r²SCAN optical spectrum in VASP, 4 runs (100 atoms): 305 to 587 s each on 16 vCPUs (AMD EPYC, Intel Xeon).", "r²SCAN+rVV10 elastic constants in VASP, with no result: 1,158 s on 16 vCPUs (AMD EPYC)."]}